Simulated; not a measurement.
{"material": "amorphous Ge₁₄Sb₁₄As₈Te₆₄", "nominal_atomic_percent": {"As": 8.0, "Ge": 14.0, "Sb": 14.0, "Te": 64.0}, "how_its_cells_were_made": "A learned potential (a NEP) cooled 6 melts of about 100 atoms (starting temperature 1200 K) at 0.7 K/ps, under 0.3 GPa, and another, PET-MAD, annealed them. VASP, in r²SCAN+rVV10 without spin, then relaxed each glass's atoms and volume at 0 K. The melts were cooled under a load, which was chosen to bring six trial glasses near their measured densities. So fast a quench leaves more disorder than a real glass has, and the composition may really crystallise or unmix.", "cell": "Number 5 of 6. One cell's values scatter about the glass's.", "atoms_in_the_cell": {"As": 8, "Ge": 14, "Sb": 14, "Te": 64}, "structure": {"method": "A learned potential's quench, last relaxed in r²SCAN+rVV10 by our DFT code.", "cubic_cell_side_angstrom": 15.03, "positions_angstrom": {"As": [[2.97, 10.5, 5.27], [5.65, 13.21, 1.5], [5.16, 9.57, 0.19], [2.19, 11.14, 7.52], [4.89, 12.12, 5.07], [5.94, 11.19, 3.03], [14.68, 3.45, 5.17], [5.32, 6.86, 12.7]], "Ge": [[6.39, 13.15, 8.34], [1.88, 5.5, 2.12], [1.36, 7.71, 14.18], [11.05, 4.86, 14.94], [12.17, 10.79, 9.15], [1.61, 13.1, 14.12], [14.22, 11.73, 5.73], [12.62, 8.98, 0.7], [1.05, 10.28, 1.89], [5.0, 1.65, 3.6], [12.85, 10.85, 3.84], [9.64, 11.05, 1.69], [8.66, 2.77, 3.29], [9.74, 6.05, 6.67]], "Sb": [[0.65, 3.01, 14.5], [13.87, 4.15, 7.65], [3.02, 14.93, 10.31], [13.9, 0.76, 11.16], [8.69, 8.47, 14.08], [9.7, 7.46, 9.89], [12.42, 4.17, 3.79], [8.49, 1.75, 12.74], [12.73, 7.06, 12.19], [4.61, 2.72, 12.52], [3.29, 5.28, 6.1], [5.59, 1.78, 7.35], [1.69, 5.31, 10.95], [9.4, 13.71, 10.92]], "Te": [[6.14, 12.2, 10.76], [5.7, 3.61, 1.96], [3.72, 14.81, 2.32], [8.13, 11.44, 14.63], [9.82, 0.95, 1.45], [4.36, 8.17, 6.33], [8.35, 12.6, 3.44], [9.53, 5.08, 1.96], [10.3, 12.63, 5.69], [0.89, 6.02, 8.21], [10.01, 8.48, 1.97], [13.46, 11.33, 11.42], [7.09, 1.13, 0.02], [13.07, 3.42, 12.0], [10.98, 9.97, 5.47], [11.23, 2.31, 14.12], [8.21, 14.99, 8.27], [0.75, 5.84, 4.57], [3.26, 2.22, 5.51], [7.04, 3.99, 11.78], [1.86, 0.78, 13.15], [3.18, 4.78, 13.81], [0.63, 12.82, 2.27], [12.37, 1.13, 2.94], [12.07, 6.51, 5.62], [0.31, 1.72, 8.37], [9.97, 4.78, 8.92], [1.52, 2.84, 2.16], [0.07, 9.66, 7.02], [11.62, 9.55, 13.02], [1.39, 13.01, 4.96], [10.69, 2.44, 5.18], [4.24, 12.38, 14.43], [4.38, 5.69, 3.31], [12.85, 13.14, 7.55], [9.59, 11.11, 9.72], [12.09, 12.07, 1.6], [10.57, 13.37, 13.68], [3.53, 2.78, 9.85], [14.21, 0.65, 0.68], [7.03, 0.79, 5.03], [0.21, 10.19, 14.49], [6.22, 4.76, 7.31], [12.45, 8.07, 9.24], [3.63, 8.91, 13.14], [6.6, 11.11, 6.76], [7.82, 5.18, 5.09], [4.02, 14.14, 7.68], [13.97, 0.65, 6.18], [9.89, 5.89, 12.87], [0.2, 13.02, 9.79], [7.01, 8.62, 11.61], [13.36, 13.95, 13.53], [8.61, 8.27, 7.43], [13.36, 6.17, 0.12], [11.37, 0.41, 9.83], [2.25, 12.14, 11.58], [6.48, 7.22, 0.47], [4.27, 6.29, 10.2], [0.56, 7.92, 11.6], [5.55, 14.73, 11.65], [14.36, 8.77, 3.22], [3.43, 9.08, 8.77], [3.5, 9.34, 2.31]]}}, "density": {"method": "The volume that VASP's r²SCAN+rVV10 gave after the learned potential's quench.", "known_error": "It was about 4% under the measured density in 32 chalcogenide glasses and films.", "g_per_cm3": 5.62}, "thermal_conductivity": {"method": "Calculated by the harmonic theory of Allen and Feldman, in r²SCAN+rVV10 without spin, by our plane-wave PAW DFT code. That relaxed the cell's atoms again at its volume, to 0.003 eV/Å, and found its force constants by perturbation theory, at 300 eV and Γ. They were interpolated to 4×4×4 wavevectors, with the long-ranged forces of the Born charges. A mode's diffusivity sums its couplings to the others by the heat flux, and we gave that sum's delta function a Gaussian's standard deviation of 0.28 meV, which is four spacings of the lower half of the modes. The modes have Bose–Einstein statistics, and the structure is frozen at every temperature. Anharmonicity, the long free paths of sound waves, any electrons' heat and a film's interfaces are left out.", "known_error": "It usually reads low, and it failed its check on changes. For about 35 chalcogenide glasses and films at room temperature, it gave a median of about 0.75 of the measured value, and 0.6 to 1.15 for eight in ten. Most bulk selenides read about 0.7, as did Ge₂Sb₂Te₅, the best-measured film, while one laboratory's films and two Te-rich glasses mostly read high. It followed the changes among bulk Ge–Ga–Se glasses, but among like tellurides it did worse than assuming none. Other temperatures are unchecked, and many such glasses soften or crystallise below 600 K.", "cautions": ["Some of these results are doubtful; see the notes after them."], "at_300_k_w_per_m_k": 0.173, "along_x_y_and_z_at_300_k_w_per_m_k": [0.187, 0.17, 0.163], "by_temperature_w_per_m_k": {"100 K": 0.162, "150 K": 0.169, "200 K": 0.171, "250 K": 0.172, "300 K": 0.173, "400 K": 0.174, "500 K": 0.174, "600 K": 0.174}, "notes_on_the_results": {"cautions": ["In this cell, some interpolated modes away from Γ are imaginary, and are left out."]}}, "dielectric_response": {"method": "Perturbation theory in r²SCAN+rVV10 by our DFT code, on one shifted k-point, with the ions' part from the harmonic modes at Γ. One soft mode can dominate that part in a cell.", "known_error": "These weren't checked against measurements, and defect levels in a quenched cell's gap can inflate them. In 99 chalcogenide cells the electronic constant was a median 6% above that of a method in VASP, and the static one 9%. In this cell, the program warned that the k-points may be too few for this response.", "electronic_dielectric_constant": 21.3, "static_dielectric_constant": 67.9, "mean_born_charges_e": {"As": 1.42, "Ge": 2.15, "Sb": 4.07, "Te": -1.54}}, "run_times": ["r²SCAN+rVV10 relaxation, perturbation theory with a field and Allen–Feldman sums in our DFT code (100 atoms): 3,206 s on 16 vCPUs (AMD EPYC)."]}